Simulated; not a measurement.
{"formula": "K2LiNp2S6", "space_group": "C2/m", "property": "band gap", "method": {"name": "HSE06, without phonons or spin–orbit coupling", "program": "dft", "known_error": "We have no test on such magnets, and in our tests on four magnetic dioxides of actinides HSE06 missed the measured gap by 0.3 eV on average."}, "notes": ["Whether the gap is direct is judged in the zone of the magnetic cell, which is twice as large as the crystal's primitive cell and folds its bands.", "Spin–orbit coupling, which is left out, splits a partly filled f shell, and may change this gap markedly.", "The remaining notes are on the crystal's structure and ground state.", "A partly filled 5f shell has several states in r²SCAN, and a calculation can end in one that is up to 0.1 eV per atom above the lowest, with another gap and another ranking of the magnetic orders.", "The ground state's moments on neptunium are the spins alone, without the orbital moments that spin–orbit coupling brings. The real moments on neptunium, and their order, may be quite different, or they may vanish.", "r²SCAN puts the filled 5f levels of neptunium too high and the empty ones too low, so the real gap may be much wider than r²SCAN's.", "r²SCAN+rVV10 can choose the wrong magnetic order, or give one to a crystal that really has none."], "structure": {"cell": {"a": 6.897, "b": 11.823, "c": 7.586, "beta": 106.3}, "sites": [["K", "4g", 0, 0.158, 0], ["Li", "2c", 0, 0, 0.5], ["Np", "4h", 0, 0.333, 0.5], ["S", "4i", 0.2856, 0, 0.31], ["S", "8j", 0.2338, 0.1758, 0.6968]], "relaxed_in": "r²SCAN+rVV10", "starting_structure": "a calculated one from the Alexandria database"}, "values": {"band_gap_eV": 0.97, "gap_type": "indirect, but nearly direct", "least_direct_gap_eV": 0.99, "band_gap_with_spin_orbit_eV": null}, "ground_state": {"method": "r²SCAN+rVV10", "program": "dft", "energy_above_hull_meV_per_atom": 77, "band_gap_eV": 0.62, "band_gap_with_spin_orbit_eV": 0.62, "magnetic_order": "antiferromagnetic"}, "notes_on_the_results": {"notes": ["HSE06 with spin–orbit coupling isn't set up here for magnets. The change that the coupling makes in r²SCAN+rVV10 would leave a gap of 0.97 eV, but what it does to this partly filled shell there needn't hold in HSE06."]}, "run_times": {"this_property": ["HSE06 single point with band energies, 2 runs (22 atoms, 18 k-points, bands at 9 k-points, spin-polarised): 9.2 to 28 min each on 32 vCPUs.", "PBEsol+U single point, 2 runs (22 atoms, 6 k-points, spin-polarised): 21 to 97 s each on 4 vCPUs.", "PBEsol+U search for the lowest filling of the orbitals (22 atoms, 6 k-points, spin-polarised, light settings): 6.3 min on 4 vCPUs (Intel Xeon).", "Together these used 21 vCPU-hours."]}}